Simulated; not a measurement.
{"formula": "Mg3Au2Ga2", "space_group": "Cmmm", "property": "Mössbauer parameters", "of": {"nucleus": "197Au"}, "method": {"name": "r²SCAN", "program": "dft", "known_error": "Those of linear gold(I) were 11 to 38% too small, and those of square-planar gold(III) up to 1.9 mm/s off, most of all where the measured one is near zero."}, "notes": ["Spin–orbit coupling is left out, which can move the gradients at and beside Au. In our tests it moved some heavy elements' by next to nothing, and Bi's in Bi₂Se₃ by over half.", "The line was fitted to shifts from −1.47 to +2.45 mm/s, so one outside that range may be further off."], "structure": {"cell": {"a": 3.969, "b": 20.03, "c": 3.145}, "sites": [["Mg", "2a", 0, 0, 0], ["Mg", "4i", 0, 0.147, 0], ["Au", "4j", 0, 0.4245, 0.5], ["Ga", "4j", 0, 0.2871, 0.5]], "relaxed_in": "r²SCAN", "starting_structure": "a calculated one from the Alexandria database"}, "values": {"sites": {"Au": {"isomer_shift_mm_per_s": null, "quadrupole_splitting_mm_per_s": -0.82, "Vzz_1e21_V_per_m2": -7.68, "asymmetry": 0.15, "Vzz_axis": "along b (along its bonds to Au and Ga)"}}}, "ground_state": {"method": "r²SCAN", "program": "dft", "energy_above_hull_meV_per_atom": 90, "magnetic_order": "none"}, "notes_on_the_results": {"notes": ["The parameters are for atoms at rest. Velocities are for the γ ray of 77.3 keV. The splitting has the sign of eQVzz, for the ground level's tabulated quadrupole moment Q of +547 mb (Stone, IAEA, INDC(NDS)-0833, 2021).", "At Au the isomer shift comes out as +3.79 mm/s.", "By Löwdin's projections in the DFT code, Au's d orbitals hold 9.78 electrons, and dxy + dx²−y² − (dxz + dyz)/2 − dz² is +0.04, with z along the axis of Vzz. These counts move charge from anions to cations, so they compare only between sites with like neighbours, and to about 0.03 electron. A positive imbalance makes Vzz more positive, but uneven p orbitals, which aren't counted, often outweigh it.", "The isomer shift is against a source in Pt, from the density at the nucleus by a straight line that is fitted to the measured shifts of 12 sites. It misses those by nearly a fifth of their range, so the shift isn't given as a value."]}, "run_times": {"this_property": ["r²SCAN single point with electric field gradients (7 atoms, 3,060 k-points): 67 s on 4 vCPUs (Intel Xeon).", "r²SCAN single point with electric field gradients on a coarser k-mesh as a check (7 atoms, 1,536 k-points): 26 s on 4 vCPUs (Intel Xeon).", "r²SCAN single point (7 atoms, 720 k-points): 23 s on 4 vCPUs (AMD EPYC).", "Together these used 7.7 vCPU-minutes."]}}